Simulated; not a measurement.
{"film": "amorphous In–Ga–Zn oxide (In:Ga:Zn = 1:1:2)", "defect": "one added H", "series": "Added H atoms in amorphous In–Ga–Zn oxide (In:Ga:Zn = 1:1:2), from site to site", "method": "Plane-wave PAW DFT in our DFT code, at the one k-point (¼, ¼, ¼) and at the film's own fixed lattice. r²SCAN found the structures, with the middle of a smooth cutoff at 330 eV in the searches and then at 540 eV. HSE06, DD-PBE0 and HISS are single points at those structures, at 510 eV. DD-PBE0 has 1/ε∞ = 0.28 of exact exchange, by the film's calculated ε∞, and HISS is a double range-separated hybrid. An even number of electrons was relaxed without spin, and then tested for a lower magnetic state in r²SCAN, but in the hybrids only at saddles with a narrow gap. \"HSE06, relaxed\" is no single point, but has each structure converged again in HSE06. At each charge DFT relaxed starting structures about the site, and for a full shell that stayed there a learned potential proposed more. The lowest form at the site was taken, which needn't be the lowest in the cell. Where hops were searched, it then settled, step by step, into any lower minimum that it reaches with its electrons kept, either over less than 0.2 eV or, if that minimum is no hop away, by a way no higher than its lowest hop. Values are for the settled form unless they say otherwise. H was searched throughout one sphere, of radius 3.5 Å about an O, so its forms lie at different places. At +1 it's a hydroxyl. At −1 it was searched as H⁻ on metal, and separately as a hydroxyl beside two electrons that metals trap within 4.2 Å of the H, and a level takes the lower of those in each method unless it says otherwise. That second search mostly began by drawing two metals together as the O between them made way. It had no learned potential, hops or settling, so how fast its form arises is unknown, and charge 0 wasn't started from it. A hop moves an O or H by over 1.5 Å to another site, or changes what an H is bonded to. It keeps any trapped electrons at every minimum and saddle on its way, and in r²SCAN has a barrier back of at least 0.15 eV. Its barrier is r²SCAN's highest saddle over the start, with no zero-point energy or correction for images. Where it has several, those within 0.1 eV of that one were tested too, and some lower ones, as where its prefactor is large. Its rate adds the waiting time over any of them that lengthens the wait by a quarter or more in some method. An untested one may still be the slowest. A rate is along that one way, and counts no time in any minimum but the start. A hop's end may fall further. A single hop may be undone, so these aren't the activation energies of diffusion. Climbing-image nudged elastic bands (NEBs) ran towards the likeliest neighbouring minima. A saddle was sought at each hump, and any that converged was relaxed down both sides, until saddles, or NEBs with no hump, joined the two ends, or a few rounds had run. The lowest hops found are given, with each sort of end in turn. Rates are from harmonic transition-state theory with quantum modes and no thermal expansion, times Skodje and Truhlar's tunnelling factor for a parabolic barrier. A prefactor is one saddle's rate divided by exp(−barrier/kT), so it includes the zero-point energy, which the barrier leaves out. Every method's rate has r²SCAN's prefactor, in which any other mode within 15 cm⁻¹ of zero counts as 15. The modes are the whole cell's, at the lower cutoff. Structures and charges are r²SCAN's. In, Ga and Zn count as bonded to O within 2.65, 2.35 and 2.5 Å, and to H within 2.45, 2.2 and 2.25. A bond to O is broken or made if it passes that by 0.15 Å on both sides. Coordinates are in Å from the O, the vacant site, the H or the middle of two H.", "film's_making": "The film is modelled by 8 cubic, periodic and stoichiometric cells of 162 atoms, with no surface and no hydrogen of their own. A learned potential cooled each from a melt, at 30 K/ps from 1,900 to 700 K, at no pressure. Most compositions were cooled more slowly, but those like this one then tend to crystallise. r²SCAN relaxed the cells to zero pressure, though a cube keeps a shear stress of about 1 GPa, and aged them: it put a vacancy (neutral, and +2) or a proton at each O, or a hydride beside each metal atom, relaxed, undid that and relaxed again, and kept any form that was over 0.04 eV lower with no O–O or metal–metal bond. A wider search can still find lower ones. A sputtered or ALD film isn't made so, and its structure may differ.", "known_errors": "At 34 sites r²SCAN's search was repeated with twice the effort and another seed. Of their 50 lowest barriers, 37 stayed within 0.05 eV. The rest moved by a median of 24%, and three several-fold, mostly as the defect began in another form. At the full cutoff and with opposite finite differences, 12 hops' r²SCAN prefactors moved by 0.08 of a decade (root mean square; 20%), but the harmonic approximation itself wasn't tested. Converged again in cells eight times as large, in r²SCAN at the lower cutoff, 61 barriers moved by 0.10 eV (root mean square; 12% of their mean), and most where the defect rearranges the film widely. Nine more had saddles whose filled level lay over r²SCAN's conduction edge or within 0.3 eV of it, and at least four of those ionised. Even with their electrons kept at the defect, the nine fell by 25% on average (17% in HSE06 at those structures), and two by over 75%. At the same structures, 31 r²SCAN barriers differed in VASP by 0.05 eV (root mean square; 6%). Against the RPA at the same structures, 36 barriers of defects with H were on average 12% lower in r²SCAN, and 7 to 8% in HSE06 and DD-PBE0, while HISS's scattered by 12%. For 24 of bare vacancies, the root mean square difference was 5% in HSE06 and DD-PBE0, 10% in r²SCAN and 14% in HISS. ", "lab_check": "We found no measurement of single hops in a film, or of H⁻'s, so only H⁺'s long-range diffusion was tested. For H⁺ in crystalline In₂O₃, HSE06's diffusivity at 450 °C was 6 times the measured one, within our bar of 30 times, but its activation energy was 44% (0.21 eV) too high, which misses our bar of 25%. In amorphous InGaZnO₄, HSE06's diffusivity (a geometric mean of eight cells) was off from four measured ones by a factor of 12 (from the logarithms' root mean square), within the bar of 30, being about 12 times too low at 100 °C and 19 times too high at 400. Its activation energy was 54% (0.44 eV) over the slope through those four, which misses the bar of 25%, and the other methods' were 46 to 68% over. The search was widened after the first comparison, in which HSE06 had a factor of 14 and 61%. The four are from one study, by way of a later paper's figure, of films rich in H whose ratio we took to be 1:1:1, and don't lie on one line: deuterium's slope up to 200 °C is 0.89 eV, and H's from 300 °C is 1.29. In crystalline ZnO, where we set no bar as measured slopes disagree, HSE06's diffusivity at 300 °C was about 85 times two measured ones, which traps may lower. Models of films' anneals and transistors' drift that were built on like calculations have missed their tests against measurements.", "cell": {"atoms": "In18 Ga18 Zn36 O90", "side_Å": 12.8, "film's_density_g/cm³": 5.67}, "site": "cell 6, site 122, an O that was chosen at random, apart from its cell's others", "charges": [{"charge": "+1", "start": {"hydrogen_is": "a hydroxyl", "hydrogen": [{"nearest_O_Å": 0.967, "next_O_Å": 2.74, "between_those_O_Å": 2.96, "nearest_O's_metals": "Zn at 1.94 Å (4 O), Zn at 2.14 Å (5 O), Zn at 2.16 Å (4 O)", "Bader_charge_e": 0.57}]}, "search": "18 relaxations at neighbouring places, 59 NEBs and 76 saddles", "hops": [{"hop": "the proton moves to another O", "saddles_on_the_way": 2, "H_moves_Å": [1.13], "film's_change": {"furthest_move": "O by 0.68 Å", "move_over_0.5_Å": "1 O and 1 Zn", "bonds_broken": "2 Zn–O", "bonds_made": "2 Zn–O"}, "saddle": {"its_unstable_mode_moves_most": "H", "hydrogen": [{"nearest_O_Å": 1.227, "next_O_Å": 1.26, "between_those_O_Å": 2.49, "nearest_O's_metals": "Zn at 1.91 Å (4 O), Zn at 2.04 Å (4 O), Zn at 2.07 Å (5 O)", "Bader_charge_e": 0.61}], "atoms_within_3.5_Å_of_the_moving_H_xyz": "H 0.00 0.00 0.00; O -1.07 -0.24 -0.54; O 1.16 0.13 0.48; Zn 2.05 0.73 -1.21; Zn -1.43 -2.08 -0.17; Zn -0.64 0.14 -2.50; In 1.36 -1.68 1.57; O 1.23 -0.27 -2.58; O 1.41 2.57 -0.75; Zn -3.04 0.35 -0.25; Zn -1.56 0.53 2.62; O 0.10 -3.07 0.55; In 1.33 2.53 1.27; O 0.08 1.73 2.70; O -0.31 -1.00 3.09; O -2.74 1.41 1.35", "imaginary_wavenumber_cm⁻¹": 1021}, "end": {"hydrogen_is": "a hydroxyl", "hydrogen": [{"nearest_O_Å": 1.001, "next_O_Å": 1.78, "between_those_O_Å": 2.77, "nearest_O's_metals": "Zn at 2.05 Å (4 O), In at 2.14 Å (6 O)", "Bader_charge_e": 0.61}]}, "end_over_the_start_eV": {"r²SCAN": 0.21, "HSE06": 0.16, "DD-PBE0": 0.16, "HISS": 0.15, "HSE06, relaxed": 0.16}, "barrier_eV": {"r²SCAN": 0.41, "HSE06": 0.41, "DD-PBE0": 0.42, "HISS": 0.47, "HSE06, relaxed": 0.41}, "barrier's_range_across_methods": {"eV": 0.06, "percent_of_their_mean": 15}, "zero-point_change_eV": -0.12, "rates": {"100 °C": {"prefactor_THz": 360.0, "log10_of_the_rate_per_second": {"r²SCAN": 9.0, "HSE06": 9.1, "DD-PBE0": 8.8, "HISS": 8.2, "HSE06, relaxed": 9.1}, "range_in_decades": 0.9, "H's_rate_over_D's": 4.7}, "250 °C": {"prefactor_THz": 99.0, "log10_of_the_rate_per_second": {"r²SCAN": 10.0, "HSE06": 10.1, "DD-PBE0": 9.9, "HISS": 9.5, "HSE06, relaxed": 10.1}, "range_in_decades": 0.6, "H's_rate_over_D's": 3.1}, "400 °C": {"prefactor_THz": 50.0, "log10_of_the_rate_per_second": {"r²SCAN": 10.6, "HSE06": 10.7, "DD-PBE0": 10.5, "HISS": 10.2, "HSE06, relaxed": 10.7}, "range_in_decades": 0.5, "H's_rate_over_D's": 2.5}}}, {"hop": "the proton moves to another O", "saddles_on_the_way": 3, "at_the_highest": "H turns on its O", "H_moves_Å": [3.44], "film's_change": {"furthest_move": "O by 0.59 Å", "move_over_0.5_Å": "2 O and 2 Zn", "bonds_broken": "3 Zn–O", "bonds_made": "2 Zn–O"}, "saddle": {"its_unstable_mode_moves_most": "H", "hydrogen": [{"nearest_O_Å": 0.964, "next_O_Å": 2.2, "between_those_O_Å": 2.93, "nearest_O's_metals": "Zn at 2.00 Å (5 O), Zn at 2.13 Å (5 O), In at 2.28 Å (6 O)", "Bader_charge_e": 0.53}], "atoms_within_3.5_Å_of_the_moving_H_xyz": "H 0.00 0.00 0.00; O 0.12 0.82 0.50; Zn -0.67 -0.48 -1.73; O 1.16 -0.92 -1.62; Zn 1.24 -0.10 1.89; O -1.85 -1.45 -0.03; Zn 0.17 2.55 -0.72; O -0.84 1.43 -2.11; In -1.31 1.95 1.87; Ga -1.10 -2.63 1.21; O -0.26 -1.72 2.57; Zn 1.21 -2.74 -1.20; Zn -3.22 -0.09 0.60; O 0.27 1.21 3.15; O -2.90 1.83 0.22", "imaginary_wavenumber_cm⁻¹": 531}, "end": {"hydrogen_is": "a hydroxyl", "hydrogen": [{"nearest_O_Å": 1.002, "next_O_Å": 1.61, "between_those_O_Å": 2.6, "nearest_O's_metals": "Zn at 1.98 Å (5 O), Zn at 2.05 Å (4 O), In at 2.33 Å (6 O)", "Bader_charge_e": 0.61}]}, "end_over_the_start_eV": {"r²SCAN": 0.58, "HSE06": 0.56, "DD-PBE0": 0.56, "HISS": 0.57, "HSE06, relaxed": 0.55}, "barrier_eV": {"r²SCAN": 1.3, "HSE06": 1.28, "DD-PBE0": 1.29, "HISS": 1.31, "HSE06, relaxed": 1.29}, "barrier's_range_across_methods": {"eV": 0.03, "percent_of_their_mean": 2}, "zero-point_change_eV": 0.0, "rates": {"100 °C": {"prefactor_THz": 6.1, "log10_of_the_rate_per_second": {"r²SCAN": -4.8, "HSE06": -4.5, "DD-PBE0": -4.6, "HISS": -5.0, "HSE06, relaxed": -4.6}, "range_in_decades": 0.4, "H's_rate_over_D's": 1.6}, "250 °C": {"prefactor_THz": 5.7, "log10_of_the_rate_per_second": {"r²SCAN": 0.2, "HSE06": 0.4, "DD-PBE0": 0.3, "HISS": 0.1, "HSE06, relaxed": 0.4}, "range_in_decades": 0.3, "H's_rate_over_D's": 1.5}, "400 °C": {"prefactor_THz": 5.6, "log10_of_the_rate_per_second": {"r²SCAN": 3.0, "HSE06": 3.1, "DD-PBE0": 3.1, "HISS": 2.9, "HSE06, relaxed": 3.1}, "range_in_decades": 0.2, "H's_rate_over_D's": 1.4}}}, {"hop": "the proton moves to another O", "saddles_on_the_way": 2, "H_moves_Å": [3.1], "film's_change": {"furthest_move": "Zn by 0.59 Å", "move_over_0.5_Å": "1 Zn and 1 O", "bonds_broken": "1 Zn–O", "bonds_made": "2 Zn–O"}, "saddle": {"its_unstable_mode_moves_most": "H", "hydrogen": [{"nearest_O_Å": 1.197, "next_O_Å": 1.33, "between_those_O_Å": 2.45, "nearest_O's_metals": "Zn at 1.95 Å (4 O), Ga at 1.95 Å (4 O), Zn at 2.08 Å (4 O)", "Bader_charge_e": 0.6}], "atoms_within_3.5_Å_of_the_moving_H_xyz": "H 0.00 0.00 0.00; O 0.84 0.24 -0.81; O -1.18 0.21 0.57; Zn -1.04 0.95 -1.33; Zn 1.91 1.38 0.36; Zn -1.63 -1.51 1.24; O 1.83 0.89 2.23; Ga 1.85 -0.31 -2.39; O -0.05 -2.38 2.00; O -2.07 -0.28 -2.37; O 1.09 3.13 0.71; In 1.24 -1.02 3.00; O -1.22 2.86 -1.38; Zn -3.15 0.92 1.08", "imaginary_wavenumber_cm⁻¹": 1234}, "end": {"hydrogen_is": "a hydroxyl", "hydrogen": [{"nearest_O_Å": 0.969, "next_O_Å": 2.81, "between_those_O_Å": 3.02, "nearest_O's_metals": "Ga at 2.01 Å (4 O), Zn at 2.02 Å (4 O), Zn at 2.20 Å (4 O)", "Bader_charge_e": 0.58}]}, "end_over_the_start_eV": {"r²SCAN": 0.47, "HSE06": 0.47, "DD-PBE0": 0.48, "HISS": 0.53, "HSE06, relaxed": 0.47}, "barrier_eV": {"r²SCAN": 1.37, "HSE06": 1.37, "DD-PBE0": 1.39, "HISS": 1.48, "HSE06, relaxed": 1.38}, "barrier's_range_across_methods": {"eV": 0.11, "percent_of_their_mean": 8}, "zero-point_change_eV": -0.14, "rates": {"100 °C": {"prefactor_THz": 2900.0, "log10_of_the_rate_per_second": {"r²SCAN": -3.0, "HSE06": -3.1, "DD-PBE0": -3.4, "HISS": -4.5, "HSE06, relaxed": -3.1}, "range_in_decades": 1.5, "H's_rate_over_D's": 7.6}, "250 °C": {"prefactor_THz": 500.0, "log10_of_the_rate_per_second": {"r²SCAN": 1.5, "HSE06": 1.5, "DD-PBE0": 1.3, "HISS": 0.5, "HSE06, relaxed": 1.4}, "range_in_decades": 1.1, "H's_rate_over_D's": 3.7}, "400 °C": {"prefactor_THz": 220.0, "log10_of_the_rate_per_second": {"r²SCAN": 4.1, "HSE06": 4.1, "DD-PBE0": 3.9, "HISS": 3.3, "HSE06, relaxed": 4.0}, "range_in_decades": 0.8, "H's_rate_over_D's": 2.7}}}]}, {"charge": "−1", "start": {"hydrogen_is": "H on metal", "hydrogen": [{"nearest_O_Å": 2.528, "its_metals": "Zn at 1.64 Å (3 O), Zn at 1.85 Å (4 O)", "Bader_charge_e": -0.43}]}, "search": "42 relaxations at neighbouring places, 17 NEBs and 19 saddles", "ionising": "It can give electrons to the conduction band, as it becomes a hydroxyl. In r²SCAN the lowest such way found has its top 1.12 eV over the start. That is only an upper bound, and has no rate, since the band lies well over its true edge at this k-point.", "hops": [{"hop": "H moves among the metals", "saddles_on_the_way": 2, "H_moves_Å": [3.84], "film's_change": {"furthest_move": "Zn by 0.95 Å", "move_over_0.5_Å": "1 Zn and 2 O", "bonds_broken": "1 Zn–O", "bonds_made": "1 In–O and 1 Zn–O"}, "saddle": {"its_unstable_mode_moves_most": "H", "hydrogen": [{"nearest_O_Å": 2.282, "its_metals": "Zn at 1.55 Å (3 O), Ga at 2.13 Å (4 O)", "Bader_charge_e": -0.39}], "atoms_within_3.5_Å_of_the_moving_H_xyz": "H 0.00 0.00 0.00; Zn -0.46 -1.44 -0.31; Ga 0.23 1.85 -1.04; O 0.11 2.15 0.75; O 1.16 0.44 -2.04; Zn 2.49 -0.17 -0.61; O -2.31 -1.58 0.46; O -0.09 -2.94 0.85; O 0.37 -2.36 -2.03; Zn -1.37 2.22 1.93; O 3.07 0.85 0.93; Zn 1.87 2.35 1.45; O -1.11 2.40 -2.16; O 2.71 -2.15 -0.17", "imaginary_wavenumber_cm⁻¹": 224}, "end": {"hydrogen_is": "H on metal", "hydrogen": [{"nearest_O_Å": 2.507, "its_metals": "Zn at 1.60 Å (3 O), Zn at 1.76 Å (4 O)", "Bader_charge_e": -0.4}]}, "end_over_the_start_eV": {"r²SCAN": 0.44, "HSE06": 0.58, "DD-PBE0": 0.59, "HISS": 0.7, "HSE06, relaxed": 0.56}, "barrier_eV": {"r²SCAN": 0.65, "HSE06": 0.77, "DD-PBE0": 0.78, "HISS": 0.85, "HSE06, relaxed": 0.76}, "barrier's_range_across_methods": {"eV": 0.2, "percent_of_their_mean": 26}, "zero-point_change_eV": -0.04, "rates": {"100 °C": {"prefactor_THz": 40.0, "log10_of_the_rate_per_second": {"r²SCAN": 4.9, "HSE06": 3.2, "DD-PBE0": 3.1, "HISS": 2.2, "HSE06, relaxed": 3.3}, "range_in_decades": 2.7, "H's_rate_over_D's": 1.3}, "250 °C": {"prefactor_THz": 38.0, "log10_of_the_rate_per_second": {"r²SCAN": 7.3, "HSE06": 6.1, "DD-PBE0": 6.1, "HISS": 5.4, "HSE06, relaxed": 6.2}, "range_in_decades": 1.9, "H's_rate_over_D's": 1.2}, "400 °C": {"prefactor_THz": 37.0, "log10_of_the_rate_per_second": {"r²SCAN": 8.7, "HSE06": 7.8, "DD-PBE0": 7.7, "HISS": 7.2, "HSE06, relaxed": 7.9}, "range_in_decades": 1.5, "H's_rate_over_D's": 1.2}}}, {"hop": "H moves among the metals", "saddles_on_the_way": 1, "H_moves_Å": [3.38], "film's_change": {"furthest_move": "O by 1.16 Å", "move_over_0.5_Å": "2 O and 1 Zn", "bonds_broken": "1 Ga–O", "bonds_made": "1 Zn–O"}, "saddle": {"its_unstable_mode_moves_most": "H", "hydrogen": [{"nearest_O_Å": 2.261, "its_metals": "Zn at 1.64 Å (4 O), Zn at 1.75 Å (3 O)", "Bader_charge_e": -0.44}], "atoms_within_3.5_Å_of_the_moving_H_xyz": "H 0.00 0.00 0.00; Zn -0.73 0.09 -1.46; Zn -1.03 -0.85 1.13; O 0.15 1.88 -1.25; Zn 1.80 -1.44 0.28; O 0.84 -1.12 1.89; O -1.71 -1.83 -0.44; Ga 2.00 1.37 -0.89; O -0.05 1.84 1.95; Zn -0.62 2.78 0.41; O 2.65 -0.29 -1.12; O 0.03 -0.97 -2.92; Zn -0.53 -2.66 -1.76; O 1.29 -2.78 -1.05; In 1.63 0.98 2.68; O 2.57 2.03 0.74; O -2.22 -0.23 2.58; O -2.39 0.34 -2.43", "imaginary_wavenumber_cm⁻¹": 74}, "end": {"hydrogen_is": "H on metal", "hydrogen": [{"nearest_O_Å": 2.45, "its_metals": "Ga at 1.59 Å (3 O), Zn at 1.88 Å (4 O)", "Bader_charge_e": -0.45}]}, "end_over_the_start_eV": {"r²SCAN": 0.42, "HSE06": 0.47, "DD-PBE0": 0.48, "HISS": 0.54, "HSE06, relaxed": 0.47}, "barrier_eV": {"r²SCAN": 0.84, "HSE06": 0.93, "DD-PBE0": 0.97, "HISS": 1.15, "HSE06, relaxed": 0.93}, "barrier's_range_across_methods": {"eV": 0.31, "percent_of_their_mean": 32}, "zero-point_change_eV": -0.06, "rates": {"100 °C": {"prefactor_THz": 160.0, "log10_of_the_rate_per_second": {"r²SCAN": 2.9, "HSE06": 1.6, "DD-PBE0": 1.1, "HISS": -1.3, "HSE06, relaxed": 1.6}, "range_in_decades": 4.2, "H's_rate_over_D's": 0.9}, "250 °C": {"prefactor_THz": 140.0, "log10_of_the_rate_per_second": {"r²SCAN": 6.0, "HSE06": 5.1, "DD-PBE0": 4.8, "HISS": 3.1, "HSE06, relaxed": 5.2}, "range_in_decades": 3.0, "H's_rate_over_D's": 1.0}, "400 °C": {"prefactor_THz": 130.0, "log10_of_the_rate_per_second": {"r²SCAN": 7.8, "HSE06": 7.1, "DD-PBE0": 6.8, "HISS": 5.5, "HSE06, relaxed": 7.1}, "range_in_decades": 2.3, "H's_rate_over_D's": 1.0}}}]}], "note_on_the_runs": "A run of rough relaxations has up to four, with the time of all and the steps of the longest.", "run_times": ["rough r²SCAN relaxations of a search, in our DFT code, 17 runs (163 atoms): 139 to 557 s each on 8 vCPUs (AMD EPYC, Intel Xeon).", "rough r²SCAN bands, with their saddles and descents, in our DFT code, 76 runs (163 atoms): 121 to 1,760 s each on 8 vCPUs (AMD EPYC, Intel Xeon).", "r²SCAN saddle search and single point, in our DFT code, 6 runs (163 atoms): 234 to 320 s each on 8 vCPUs (AMD EPYC).", "single points in HSE06, DD-PBE0, HISS, with the search for lower states, in our DFT code, 10 runs (163 atoms): 36 to 58 s each on one H200.", "HSE06 saddle search and single point, in our DFT code, 5 runs (163 atoms): 25 to 33 s each on one H200.", "r²SCAN relaxation and single point, in our DFT code, 5 runs (163 atoms): 200 to 340 s each on 8 vCPUs (AMD EPYC, Intel Xeon).", "HSE06 relaxation and single point, in our DFT code, 5 runs (163 atoms): 19 to 31 s each on one H200.", "the whole cell's rough r²SCAN force constants, by finite differences, in our DFT code, 7 runs (163 atoms): 147 to 185 s each on one H200.", "the whole cell's rough r²SCAN force constants, by finite differences, in our DFT code (163 atoms): 178 s on one H100.", "single points in r²SCAN, HSE06, DD-PBE0, HISS, with the search for lower states, in our DFT code, 2 runs (163 atoms): 44 to 53 s each on one H100."]}